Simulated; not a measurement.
{"formula": "Y6Te2S", "space_group": "C2/m", "property": "optical response and colour of a metal", "method": {"name": "r²SCAN+rVV10", "program": "dft", "known_error": "In our tests on 21 metals, its reflectance near 633 nm missed the measured one by 4 percentage points in the median, but by 19 to 28 in copper, TiN and AuAl₂, and in an earlier test by 38 in VN."}, "notes": ["The spectrum is that of independent particles, without local fields or spin–orbit coupling. The free electrons' damping isn't calculated, but taken as 0.1 eV. The transitions between bands are smeared by 0.1 eV, and their lifetimes, which would smooth peaks and dips, are left out.", "A reflectance is a flat surface's at normal incidence, and the colour is that of its mirror reflection in daylight. They and ε are means over polarisations. The film is free-standing and has that mean ε, and the sunlight is AM1.5G. The sphere is far smaller than the wavelength, and a value for a range is a mean over photon energy.", "The lowest plasmon is taken as the first energy at which ε₁ rises through zero with an ε₂ under 2, or under 5 if that zero is sharp. The strongest peak of energy loss can lie far higher. Over 8 eV ε₁ often grazes zero, so the plasmon can be many eV wide, and another zero could have counted. Its energy hasn't been tested against measurement."], "values": {"unscreened_plasma_energy_of_free_electrons_eV": 2.41, "least_unscreened_plasma_energy_over_polarisations_eV": 1.59, "polarisation_of_plasmon_and_onset": "in the direction in which the crystal conducts best", "lowest_plasmon_eV": 14.54, "interband_onset_eV": null, "reflectance_percent": {"450 nm": 37, "550 nm": 46, "633 nm": 49, "650 nm": 49}, "permittivity_at_633_nm": {"ε1": 0.36, "ε2": 15}, "interband_ε2": {"0.5 eV": 39, "0.75 eV": 32, "1 eV": 22, "1.25 eV": 17, "1.5 eV": 16, "2 eV": 14, "3 eV": 7.2, "5 eV": 7.3}, "colour_CIELAB": {"L*": 74, "a*": -1, "b*": 9, "C*": 9}, "sunlight_absorbed_by_an_opaque_piece_percent": 52, "daylight_through_a_10_nm_film_percent": 36, "width_of_hyperbolic_range_eV": 0.0, "absorption_of_a_small_sphere_in_water_um2_per_um3": {"400 to 700 nm": 23, "700 to 1350 nm": 7.3}, "mean_interband_ε2_from_800_to_2500_nm": 24}, "structure": {"cell": {"a": 12.367, "b": 4.044, "c": 9.78, "beta": 91.17}, "sites": [["Y", "4i", 0.0588, 0, 0.2669], ["Y", "4i", 0.3633, 0, 0.0496], ["Y", "4i", 0.3625, 0, 0.4552], ["Te", "4i", 0.246, 0, 0.7532], ["S", "2a", 0, 0, 0]], "relaxed_in": "r²SCAN+rVV10", "starting_structure": "a calculated one from the Alexandria database"}, "ground_state": {"method": "r²SCAN+rVV10", "program": "dft", "energy_above_hull_meV_per_atom": 15, "magnetic_order": "none"}, "notes_on_the_results": {"notes": ["The free electrons' plasma energy is 2.41 eV (3.1 along b, 2.3 along a and 1.6 along c). The plasmon is given for light polarised in the direction in which the crystal conducts best. That polarisation's ε₁ first rises through zero at 0.87 eV, but with an ε₂ of 22 that is too damped to count as a plasmon. The lowest zero that is sharp, or has little loss, is the plasmon at 14.54 eV.", "Up to 8 eV, the mean ε₂ of the transitions between bands has a local peak of 8.0 at 4.6 eV. For light polarised in the direction in which the crystal conducts best, the ε₂ of the transitions between bands is already over 1 at 0.3 eV, the lowest energy that is looked at, so no onset is given. A clear window, in which it stays under 1 just above the plasmon, is looked for only where the plasmon lies under 5 eV.", "At 633 nm, by axis, ε is −1.4 + 14i along b, −0.94 + 15i at 29° from a and 3.4 + 16i at 30° from c. Depending on the polarisation, the reflectance runs from 48 to 50%, a contrast of 2 points.", "The absorption of a small sphere of it in water has no strong, clear peak between 0.5 and 5 eV, but rises to 52 μm² per μm³ by 5 eV. The sphere's plasmon needs ε₁ near −3.5 and a small ε₂.", "From 1.34 eV to 3.24 eV, ε₁ is negative for one polarisation and positive for another, and that is the widest of several such stretches. But to count as hyperbolic it has to be larger in size than ε₂ in both, and no such range is 0.05 eV wide. Within that stretch it comes nearest at 2.28 eV, where ε is −2.1 + 10i at 23° from a and 2.6 + 13i at 24° from c."]}, "run_times": {"this_property": ["r²SCAN+rVV10 single point with independent-particle optics (9 atoms, 288 k-points, 144-point k-mesh for the optics, 152 bands, k·p interpolation between the k-points): 36 s on 16 vCPUs (AMD EPYC)."]}}